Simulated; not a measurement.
{"formula": "Ti2NbAuN", "space_group": "P4/mmm", "property": "electric field gradients and quadrupole couplings", "method": {"name": "r²SCAN", "program": "dft", "known_error": "These runs use the DFT code's usual PAW data, as the ground state did."}, "notes": ["The gradients are for atoms at rest. Vzz is the tensor's principal value of largest size. A coupling is the size of eQVzz/h, for the isotope's tabulated quadrupole moment Q (Stone, IAEA, INDC(NDS)-0833, 2021).", "Spin–orbit coupling is left out, which can move the gradients at and beside Au. In our tests it moved some heavy elements' by next to nothing, and Bi's in Bi₂Se₃ by over half.", "The remaining notes are on the crystal's structure and ground state.", "r²SCAN can give a metal moments that are too large, or that the real one lacks, and can choose the wrong order."], "caution": "Some of these results are doubtful; see the notes after them.", "values": {"sites": {"Ti": {"Vzz_1e21_V_per_m2": -6.9, "asymmetry": 0.48, "isotope": "49Ti", "quadrupole_coupling_size_MHz": 41.2, "highest_NQR_line_MHz": 8.62}, "Nb": {"Vzz_1e21_V_per_m2": -13.5, "asymmetry": 0.0, "isotope": "93Nb", "quadrupole_coupling_size_MHz": 105, "highest_NQR_line_MHz": 17.4}, "Au": {"Vzz_1e21_V_per_m2": 7.63, "asymmetry": 0.0, "Vzz_axis": "along c", "isotope": "197Au", "quadrupole_coupling_size_MHz": 101, "highest_NQR_line_MHz": 50.4}, "N": {"Vzz_1e21_V_per_m2": -0.23, "asymmetry": 0.0, "isotope": "14N", "quadrupole_coupling_size_MHz": 0.112, "highest_NQR_line_MHz": 0.084}}}, "structure": {"cell": {"a": 4.123, "c": 4.248}, "sites": [["Ti", "2e", 0, 0.5, 0.5], ["Nb", "1a", 0, 0, 0], ["Au", "1c", 0.5, 0.5, 0], ["N", "1b", 0, 0, 0.5]], "relaxed_in": "r²SCAN", "starting_structure": "a calculated one from the Alexandria database"}, "ground_state": {"method": "r²SCAN", "program": "dft", "energy_above_hull_meV_per_atom": 62, "magnetic_order": "ferrimagnetic", "kind_of_order_is_decided_in_this_method": false}, "notes_on_the_results": {"notes": ["By Löwdin's projections in the DFT code, Au's d orbitals hold 9.51 electrons, and dxy + dx²−y² − (dxz + dyz)/2 − dz² is −0.01, with z along the axis of Vzz. These counts move charge from anions to cations, so they compare only between sites with like neighbours, and to about 0.03 electron. A positive imbalance makes Vzz more positive, but uneven p orbitals, which aren't counted, often outweigh it.", "The gradient at Au is less sure than the known error says. Those of linear gold(I) were 11 to 38% too small, and those of square-planar gold(III) up to 1.9 mm/s off, most of all where the measured one is near zero.", "At Ti, Nb and N, a coarser mesh of k-points may change the gradient by up to a quarter, or by 0.04 × 10²¹ V/m² where it is small.", "The gradients are those of the magnetic state, whose order, uneven filling of the orbitals or slight distortion can give a site a gradient or an asymmetry that the structure's symmetry forbids. Where it makes a site's atoms differ, the largest is given. Vzz runs from −0.23 to −0.02 at N. An NQR line leaves out the hyperfine field of that order, which would split it.", "The remaining notes are on the crystal's structure and ground state.", "The magnetic order is undecided, since the lowest states are too close to rank with confidence."]}, "run_times": {"this_property": ["r²SCAN single point with electric field gradients (10 atoms, 2,700 k-points, spin-polarised): 1.7 min on 16 vCPUs (Intel Xeon).", "r²SCAN single point with electric field gradients on a coarser k-mesh as a check (10 atoms, 1,210 k-points, spin-polarised): 1.7 min on 4 vCPUs (Intel Xeon).", "r²SCAN single point (10 atoms, 576 k-points, spin-polarised): 72 s on 4 vCPUs (AMD EPYC).", "Together these used 38 vCPU-minutes."]}}